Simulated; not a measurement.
{"formula": "MnPtCr2O8", "space_group": "Cmmm", "property": "relaxed structure and formation energy", "method": {"name": "r²SCAN+U (U = 1.7 eV on Mn and 1 eV on Cr)", "program": "dft", "known_error": "On oxides and halides with a U in our tests, it missed measured formation enthalpies by 0.03 eV per atom and volumes by 1% on average. Its competing phases and elements may have used any of our builds. Put on one zero, their energies agreed within 0.13 meV per atom in nine of ten, but about one magnetic run in fifty ended in another state."}, "notes": ["A learned potential took the relaxation's first steps, and DFT finished it. No distortion of lower symmetry was looked for, except any that an order of spins or orbitals brings, so the crystal may be unstable against one.", "The values with spin–orbit coupling rest on a further run, with no atom moved and the spins started along c. All the others leave it out.", "The hull is built from a list of measured and predicted phases of these elements, in the same method. Most of those were relaxed by a learned potential and then loosely by DFT, which in a few left the potential's cell as it was.", "The energies of the metals with a U, and of O₂, F₂ and Cl₂, each have a shift that is fitted to measured formation enthalpies.", "The states at the Fermi level are averaged over about 0.1 eV.", "A label such as O1 counts that element's sites, in the structure's order.", "The formation energy is relative to Mn's fitted energy, fcc Pt, Cr's fitted energy and O₂'s fitted energy.", "Our list of phases has no other structure of this formula, so none was compared.", "r²SCAN+U can choose the wrong magnetic order, or give one to a crystal that really has none."], "caution": "Some of these results are doubtful; see the notes after them.", "structure": {"cell": {"a": 6.266, "b": 6.323, "c": 5.938}, "sites": [["Mn", "2a", 0, 0, 0], ["Pt", "2d", 0, 0, 0.5], ["Cr", "4l", 0, 0.5, 0.2449], ["O", "4g", 0.3032, 0, 0], ["O", "4h", 0.3102, 0, 0.5], ["O", "8n", 0, 0.1959, 0.2389]], "relaxed_in": "r²SCAN+U (U = 1.7 eV on Mn and 1 eV on Cr)", "before_relaxation": {"source": "a calculated one from the Alexandria database", "space_group": "Cmmm", "cell": {"a": 6.371, "b": 6.462, "c": 6.074}, "sites": [["Mn", "2a", 0, 0, 0], ["Pt", "2d", 0, 0, 0.5], ["Cr", "4l", 0, 0.5, 0.2453], ["O", "4g", 0.303, 0, 0], ["O", "4h", 0.3079, 0, 0.5], ["O", "8n", 0, 0.1933, 0.2423]]}}, "values": {"formation_energy_eV_per_atom": -1.674, "energy_above_hull_meV_per_atom": 11, "band_gap_eV": 0.0, "states_at_fermi_level_per_eV_per_atom": 0.25, "unenhanced_sommerfeld_coefficient_mJ_per_K2_per_mol_of_atoms": 0.59, "density_g_per_cm3": 6.8, "volume_Å3_per_atom": 9.8, "magnetic_order": "ferrimagnetic", "kind_of_order_is_decided_in_this_method": true, "net_moment_μB_per_formula_unit": 1.0, "formation_energy_with_spin_orbit_eV_per_atom": -1.683, "band_gap_with_spin_orbit_eV": 0.0, "states_at_fermi_level_with_spin_orbit_per_eV_per_atom": 0.25, "dimensions_of_bonding": 3, "is_polar": false, "nearest_neighbours_Å": {"Mn–O": 1.88, "Cr–O": 1.91, "Pt–O": 1.94}, "neighbours": {"Mn": "6 O (4 at 1.88 and 2 at 1.90 Å) [MnO₆ octahedron, angles 82 to 98°]", "Pt": "6 O (2 at 1.94 and 4 at 1.98 Å) [PtO₆ octahedron, angles 77 to 103°]", "Cr": "6 O (2 at 1.91, 2 at 1.92 and 2 at 1.93 Å) [CrO₆ octahedron, angles 76 to 102°]", "O1": "1 Mn at 1.90 Å and 2 Cr at 1.91 Å", "O2": "2 Cr at 1.93 Å and 1 Pt at 1.94 Å", "O3": "1 Mn at 1.88 Å, 1 Cr at 1.92 Å and 1 Pt at 1.98 Å"}, "shortest_distances_of_other_pairs_Å": {"Cr–Cr": 2.91, "Mn–Pt": 2.97, "Mn–Cr": 3.45, "Pt–Cr": 3.48}, "lowest_mixture_of_other_formulas": [{"formula": "PtCrO4", "space_group": "I4_1md", "share_of_atoms": 0.5, "formation_energy_eV_per_atom": -1.414, "structure_is_from": "OQMD"}, {"formula": "CrO2", "space_group": "P4_2/mnm", "share_of_atoms": 0.25, "formation_energy_eV_per_atom": -2.077, "structure_is_from": "the Materials Project"}, {"formula": "MnO2", "space_group": "P4_2/mnm", "share_of_atoms": 0.25, "formation_energy_eV_per_atom": -1.836, "structure_is_from": "the Materials Project"}], "energy_above_that_mixture_meV_per_atom": 11}, "notes_on_the_results": {"notes": ["Through its 6 O, Mn shares edges with 2 Pt, and corners with 8 Cr. Through its 6 O, Pt shares edges with 2 Mn, and corners with 8 Cr. Through its 6 O, Cr shares edges with 2 Cr, and corners with 4 Mn and 4 Pt.", "Occupations of the d shells' natural orbitals, out of 1 for each spin, with U = 1 eV on Cr and 1.7 eV on Mn: Mn, majority 0.99 × 3, 0.44, 0.43 and minority 0.34, 0.33, 0.19, 0.18, 0.08; Cr, majority 0.97, 0.86, 0.74, 0.37, 0.36 and minority 0.29, 0.28, 0.15, 0.13, 0.09.", "The electrons with a U may settle in several states, and this is the lowest that a search found in this cell.", "It has no gap, as the valence and conduction bands overlap, by at least 0.24 eV.", "With spin–orbit coupling it has no gap, as the valence and conduction bands, of both spins together, overlap by at least 0.24 eV. Without it there is none, as they overlap by at least 0.24 eV. The two overlaps come from different k-points, so a change in them needn't all be the coupling's.", "The crystal comes out as a metal with its U, which suits insulators: a U favours moments, and an order of charges or orbitals that would open a gap can be missed."]}, "run_times": {"relaxation_and_ground_state": ["The learned potential PET-OMat, first guess at the structure, which DFT may not use (12 atoms): 10 s on 4 vCPUs (AMD EPYC).", "r²SCAN+U single point, 25 runs (12 atoms): from 7 s (54 k-points, spin-polarised, light settings) to 22 s (216 k-points, spin-polarised, light settings) on 4 vCPUs (AMD EPYC), summing to 6.3 min.", "r²SCAN+U single point, 15 runs (spin-polarised): from 10 s (24 atoms, 108 k-points, light settings) to 34 s (24 atoms, 128 k-points, light settings) on 16 vCPUs (AMD EPYC), summing to 4.1 min.", "r²SCAN+U search for the lowest filling of the orbitals, 2 runs (12 atoms, 32 k-points, spin-polarised, light settings): 10 to 23 s each on 4 vCPUs (AMD EPYC).", "r²SCAN+U relaxation, 3 runs (spin-polarised): from 19 s (12 atoms, 360 k-points, 5 steps) to 72 s (24 atoms, 180 k-points, 9 steps) on 16 vCPUs (AMD EPYC), summing to 1.9 min.", "r²SCAN+U single point with band energies, 5 runs (12 atoms, 768 k-points, spin-polarised): from 14 s (bands at 25 k-points) to 28 s (bands at 472 k-points) on 16 vCPUs (AMD EPYC), summing to 1.7 min.", "r²SCAN+U single point with density of states (12 atoms, 245 k-points, 1,960-point k-mesh for the density of states, spin-polarised): 16 s on 16 vCPUs (AMD EPYC).", "r²SCAN+U+SOC single point with density of states (12 atoms, 245 k-points, 1,960-point k-mesh for the density of states): 60 s on 16 vCPUs (AMD EPYC).", "r²SCAN+U+SOC single point with band energies (12 atoms, 245 k-points, bands at 17 k-points): 13 s on 16 vCPUs (AMD EPYC).", "Together these used 2.9 vCPU-hours."]}}